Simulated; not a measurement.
{"material": "ScRu6P4", "space_group": "P-6m2 (187)", "method": "Plane-wave PAW DFT in our DFT code, on a perfect, fully ordered crystal, which may really be disordered, or stable only at another pressure or temperature. The main method, r²SCAN, relaxed it at 0 K within its space group, and searched its primitive cell for a lower electronic or magnetic state. Its Fermi surface is in r²SCAN, PBEsol, LAK (the meta-GGA of Lebeda, Aschebrock and Kümmel), HSE06 and r²SCAN with spin–orbit coupling, all from that structure and any moments, with no further search. Spin–orbit coupling is left out unless it's named. The interpolated bands were cut into sheets at a row of energies, for a thermal mean at 295 K, and Chambers's formula was summed over the electrons' semiclassical orbits on them, without magnetic breakdown. Except in any section on phonons, the scattering isn't calculated. Every state is assumed to have either the same mean free path λ or the same relaxation time, whose size then cancels from the weak-field Hall coefficient. In r²SCAN with spin–orbit coupling the sheets are the program's coarser ones, since the run with the usual ones failed. The Hall tensors for assumed scattering in r²SCAN with spin–orbit coupling, at 295 K, and any bands' parts of them, come instead from further runs, in which our own code summed the weak-field limit of Chambers's formula over the sheets' triangles, with no orbits. Those sheets were cut at the usual accuracy.", "definitions": "The Hall tensor R is that of E = (R B) × J, and is negative for electrons. Its mean is a third of its trace. The Hall density is 1/|eR|, from that mean, and counts the carriers only for a single round pocket. ρλ is the resistivity times an equal path, and its mean is that of the mean conductivity. The Hall mobility is the size of the mean R over the mean resistivity, so in an anisotropic metal it mixes directions. It's left out where the anisotropy is extreme, or puts it above the mobility for every choice of axes. The ballistic conductance is per area of the named plane. x lies along a, y in the plane of a and b, and z at right angles to both.", "tests": "Our tests, as shares of a Hall tensor's largest component (or of 0.5e-10 m³/C, if that is more), for assumed scattering: in the main method, finer meshes and sheets moved about 4,000 metals' tensors at 0 K by a median 0.3%, about one in 100 by over 10%, and the worst by 56%. Our own sum over the triangles stands in for the orbits where the usual sheets failed, where ρλ differs over tenfold between directions, or where the tensors at 0 and 295 K lie very far apart. In PBEsol, VASP with BoltzTraP2 repeated 131 cells of up to 8 atoms within a median 2.5% for equal paths and 5% for equal times, though a tenth were over about 20% off, and the worst 73%. The finer settings moved the mean transverse magnetoresistance at 100 T nm by a median 0.3% of itself and up to 20%, where it's over 0.001%. HSE06's k-mesh is twice as coarse as the others', and neither it nor the phonons' meshes were tested.", "lab_check": "Our Hall coefficients missed their lab check, which was fixed beforehand for equal paths. In 15 nonmagnetic compounds at room temperature, two of them silicides and none an aluminide, the main method's differed from the measured ones by a median 59%, with one sign wrong, and 5 of 14 elements' signs were wrong too. For equal times the compounds' differed by 57%, with no sign wrong. With the phonons' own scattering they differed by 39%, with no sign wrong, in the 14 that gave a value. Most of the measurements are of films or were read off figures, and three doubtful ones were left out. Other studies of three of our worst misses, which we looked for only afterwards, differ from those used by up to tenfold and lie nearer to ours, so these figures may overstate our errors up to twofold.", "doubts": ["Some of these results are doubtful; see the notes after them."], "with_the_phonons'_scattering": "Its phonons weren't calculated, so its stability is unchecked too.", "Hall_coefficient_at_295_K_for_assumed_scattering_1e-10_m3_C": {"r²SCAN": {"equal_mean_free_paths": {"field along a": 0.884, "field along c": -0.451, "mean": 0.439}, "equal_relaxation_times": {"field along a": -1.09, "field along c": 4.22, "mean": 0.676}}, "PBEsol": {"equal_mean_free_paths": {"field along a": 0.838, "field along c": -1.42, "mean": 0.084}, "equal_relaxation_times": {"field along a": -0.757, "field along c": 3.14, "mean": 0.541}}, "LAK": {"equal_mean_free_paths": {"field along a": 0.895, "field along c": 0.692, "mean": 0.828}, "equal_relaxation_times": {"field along a": -1.24, "field along c": 4.76, "mean": 0.762}}, "HSE06": {"equal_mean_free_paths": {"field along a": -1.22, "field along c": 3.98, "mean": 0.516}, "equal_relaxation_times": {"field along a": -2.92, "field along c": 5.94, "mean": 0.035}}, "r²SCAN with spin–orbit coupling": {"equal_mean_free_paths": {"field along a": 1.1, "field along c": -1.24, "mean": 0.32}, "equal_relaxation_times": {"field along a": -0.716, "field along c": 4.5, "mean": 1.02}}}, "its_mean_for_equal_paths": {"sign": "All 5 methods with a value have it positive, though they share that assumption.", "range_across_methods_1e-10_m3_C": 0.744, "as_percent_of_their_mean_size": 170.0}, "from_that_mean": {"r²SCAN": {"sign": "as of holes", "Hall_density_1e22_per_cm3": 14.2, "Hall_density_per_atom": 1.94, "Hall_mobility_for_each_nm_of_path_cm2_V_s": 0.218}, "LAK": {"sign": "as of holes", "Hall_density_1e22_per_cm3": 7.54, "Hall_density_per_atom": 1.03, "Hall_mobility_for_each_nm_of_path_cm2_V_s": 0.409}, "HSE06": {"sign": "as of holes", "Hall_density_1e22_per_cm3": 12.1, "Hall_density_per_atom": 1.65, "Hall_mobility_for_each_nm_of_path_cm2_V_s": 0.25}, "r²SCAN with spin–orbit coupling": {"sign": "as of holes", "Hall_density_1e22_per_cm3": 19.5, "Hall_density_per_atom": 2.66, "Hall_mobility_for_each_nm_of_path_cm2_V_s": 0.156}}, "by_band_in_r²SCAN_for_equal_paths": {"about": "The bands near the Fermi level, upwards in energy, but for those with next to no part. Two that a screw axis sticks together on a face of the zone count as one.", "bands": [{"percent_of_the_conductivity": 0.5, "part_of_the_mean_Hall_coefficient_1e-10_m3_C": 0.171}, {"percent_of_the_conductivity": 41.2, "part_of_the_mean_Hall_coefficient_1e-10_m3_C": -0.365}, {"percent_of_the_conductivity": 28.3, "part_of_the_mean_Hall_coefficient_1e-10_m3_C": -0.736}, {"percent_of_the_conductivity": 30.0, "part_of_the_mean_Hall_coefficient_1e-10_m3_C": 1.37}]}, "magnetoresistance": {"about": "The rise of the resistivity in a field, in % and to no finer than 0.001, for equal paths. It depends only on the field times the path. A mean is over fields and currents along x, y and z. These values have no lab check.", "transverse_mean": {"r²SCAN": {"100 T nm": 1.6, "1000 T nm": 47.0}, "PBEsol": {"100 T nm": 1.4, "1000 T nm": 49.0}, "LAK": {"100 T nm": 1.6, "1000 T nm": 47.0}, "HSE06": {"100 T nm": 1.6, "1000 T nm": 45.0}, "r²SCAN with spin–orbit coupling": {"100 T nm": 1.3, "1000 T nm": 46.0}}, "longitudinal_mean": {"r²SCAN": {"100 T nm": 0.94, "1000 T nm": 25.0}, "PBEsol": {"100 T nm": 0.77, "1000 T nm": 25.0}, "LAK": {"100 T nm": 0.93, "1000 T nm": 25.0}, "HSE06": {"100 T nm": 0.88, "1000 T nm": 24.0}, "r²SCAN with spin–orbit coupling": {"100 T nm": 0.72, "1000 T nm": 24.0}}, "in_r²SCAN_at_100_T_nm": {"field along x": {"current along x": 1.2, "current along y": 3.3, "current along z": 0.6}, "field along y": {"current along x": 3.2, "current along y": 1.5, "current along z": 0.59}, "field along z": {"current along x": 0.92, "current along y": 0.92, "current along z": 0.027}}}, "Fermi_surface": {"r²SCAN": {"rho_lambda_1e-16_ohm_m2": {"along a": 43.4, "along c": 9.71, "mean": 20.1}, "mean_speed_1e5_m_s": 3.87, "ballistic_conductance_1e15_S_m2": {"(0001)": 0.601, "(10-10)": 0.241, "(11-20)": 0.241, "(10-11)": 0.522}}, "PBEsol": {"rho_lambda_1e-16_ohm_m2": {"along a": 41.5, "along c": 9.84, "mean": 20.0}, "mean_speed_1e5_m_s": 3.63, "ballistic_conductance_1e15_S_m2": {"(0001)": 0.596, "(10-10)": 0.247, "(11-20)": 0.247, "(10-11)": 0.52}}, "LAK": {"rho_lambda_1e-16_ohm_m2": {"along a": 46.8, "along c": 9.47, "mean": 20.2}, "mean_speed_1e5_m_s": 3.9, "ballistic_conductance_1e15_S_m2": {"(0001)": 0.609, "(10-10)": 0.23, "(11-20)": 0.231, "(10-11)": 0.528}}, "HSE06": {"rho_lambda_1e-16_ohm_m2": {"along a": 50.3, "along c": 9.49, "mean": 20.7}, "mean_speed_1e5_m_s": 4.72, "ballistic_conductance_1e15_S_m2": {"(0001)": 0.603, "(10-10)": 0.215, "(11-20)": 0.217, "(10-11)": 0.521}}, "r²SCAN with spin–orbit coupling": {"rho_lambda_1e-16_ohm_m2": {"along a": 45.9, "along c": 9.7, "mean": 20.5}, "mean_speed_1e5_m_s": 3.74, "ballistic_conductance_1e15_S_m2": {"(0001)": 0.597, "(10-10)": 0.23, "(11-20)": 0.23, "(10-11)": 0.518}}}, "at_0_K": {"Hall_coefficient_1e-10_m3_C": {"r²SCAN": {"equal_mean_free_paths": {"field along a": 2.12, "field along c": 0.402, "mean": 1.55}, "equal_relaxation_times": {"field along a": -1.37, "field along c": 5.02, "mean": 0.759}}}, "largest_change_of_a_component_with_finer_meshes_and_sheets_in_r²SCAN": {"equal_mean_free_paths": {"1e-10_m3_C": 0.03, "percent_of_the_largest_component": 1.4}, "equal_relaxation_times": {"1e-10_m3_C": 0.028, "percent_of_the_largest_component": 0.6}}}, "copper_calculated_likewise": {"Hall_coefficient_at_295_K_1e-10_m3_C": {"with_the_phonons'_scattering": {"r²SCAN": -0.399, "PBEsol": -0.389, "RPBE": -0.477}, "equal_mean_free_paths": {"r²SCAN": -0.357, "PBEsol": -0.358, "LAK": -0.35, "HSE06": -0.375}, "equal_relaxation_times": {"r²SCAN": -0.452, "PBEsol": -0.453, "LAK": -0.444, "HSE06": -0.472}}, "transverse_magnetoresistance_at_100_T_nm_percent": {"r²SCAN": 0.027, "PBEsol": 0.027, "LAK": 0.027, "HSE06": 0.028}}, "structure_in_r²SCAN": {"conventional_cell": {"lengths_A": [6.8888, 6.8888, 3.65], "angles_deg": [90.0, 90.0, 120.0]}, "primitive_vectors_A": [[6.8888, 0.0, 0.0], [-3.4444, 5.9658, 0.0], [0.0, 0.0, 3.65]], "fractional_sites": [["Sc", 0.0, 0.0, 0.0], ["Ru", 0.5358, 0.4642, 0.0], ["Ru", 0.5358, 0.0716, 0.0], ["Ru", 0.9284, 0.4642, 0.0], ["Ru", 0.1969, 0.8031, 0.5], ["Ru", 0.1969, 0.3938, 0.5], ["Ru", 0.6062, 0.8031, 0.5], ["P", 0.3333, 0.6667, 0.0], ["P", 0.8141, 0.1859, 0.5], ["P", 0.8141, 0.6282, 0.5], ["P", 0.3718, 0.1859, 0.5]]}, "notes_on_the_results": {"doubts": ["In HSE06 the program warned of a possible lower state, with a gap or unpaired spins, though true metals can get that warning too. None was searched for.", "For a field along at least one axis, the Hall coefficient's sign depends on the scattering.", "In r²SCAN its bands' parts of the mean Hall coefficient for equal paths nearly cancel, so unequal scattering could change even its sign.", "In r²SCAN its ρλ differs 4.5-fold between directions, so a polycrystal's Hall coefficient can lie far from this mean.", "In r²SCAN with spin–orbit coupling the Hall tensor's terms change sharply with energy, which our row of energies may not resolve, so at 295 K it may be 10% off or more."]}, "run_times": ["r²SCAN relaxation of the crystal, with a search for lower electronic states, in our DFT code (11 atoms): 89 s on 32 vCPUs (AMD EPYC).", "r²SCAN Fermi sheets at 295 K, with their orbits in a magnetic field, in our DFT code (11 atoms): 351 s on 16 vCPUs (Intel Xeon).", "r²SCAN Fermi sheets at 0 K, with their orbits in a magnetic field, in our DFT code, 2 runs (11 atoms): 43 to 63 s each on 16 vCPUs (Intel Xeon).", "PBEsol Fermi sheets at 295 K, with their orbits in a magnetic field, in our DFT code (11 atoms): 223 s on 16 vCPUs (Intel Xeon).", "LAK Fermi sheets at 295 K, with their orbits in a magnetic field, in our DFT code (11 atoms): 226 s on 16 vCPUs (Intel Xeon).", "HSE06 Fermi sheets at 295 K, with their orbits in a magnetic field, in our DFT code (11 atoms): 318 s on 16 vCPUs (Intel Xeon).", "r²SCAN with spin–orbit coupling Fermi sheets at 295 K, with their orbits in a magnetic field, in our DFT code, in which at least one calculation stopped for want of memory: 73 s on 16 vCPUs (AMD EPYC 9R45).", "r²SCAN with spin–orbit coupling Fermi sheets at 295 K, with their orbits in a magnetic field, in our DFT code (11 atoms): 82 s on 16 vCPUs (Intel Xeon).", "r²SCAN with spin–orbit coupling Fermi sheets at 295 K, for the sum over their triangles, in our DFT code (11 atoms): 403 s on 16 vCPUs (AMD EPYC)."]}